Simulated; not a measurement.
{"formula": "PbLu2F8", "space_group": "C2/m", "property": "Bader charges", "method": {"name": "r²SCAN, with Bader's analysis of the density", "program": "our DFT code", "known_error": "In our tests on over 100 crystals, our DFT code's and VASP's mean charges of an element differed by 0.01 e in the median, and by about 0.3 e at most, in perchlorates, where our DFT code's match a calculation with all the electrons."}, "notes": ["A Bader charge is not an oxidation state: in a salt it's usually smaller, and in an alloy it also counts how the atoms share the space.", "Our own script averages the atoms' charges, and gives any maximum of the density on a bond between two like atoms of a non-metal or metalloid to those atoms.", "The values leave out spin–orbit coupling.", "The remaining notes are on the crystal's structure and ground state.", "Without spin–orbit coupling, the gap in r²SCAN of a halide of Tl or Pb is typically about 10% too narrow.", "With spin–orbit coupling a gap in r²SCAN is usually too narrow, so it needn't be nearer the real one than the gap without."], "structure": {"cell": {"a": 6.822, "b": 10.165, "c": 4.18, "beta": 100.9}, "sites": [["Pb", "2a", 0, 0, 0], ["Lu", "4h", 0, 0.3223, 0.5], ["F", "4g", 0, 0.254, 0], ["F", "4i", 0.3866, 0, 0.2148], ["F", "8j", 0.1894, 0.138, 0.5708]], "relaxed_in": "r²SCAN", "starting_structure": "a calculated one, made by putting other elements into a structure from the Materials Project or the Crystallography Open Database and relaxing it with the learned potential PET-OMat"}, "values": {"mean_charges_e": {"Pb": 1.67, "Lu": 2.38, "F": -0.8}, "mean_basin_volumes_Å3": {"Pb": 19.6, "Lu": 11.1, "F": 12.6}}, "ground_state": {"method": "r²SCAN", "program": "our DFT code", "energy_above_hull_meV_per_atom": 12, "magnetic_order": "none"}, "run_times": {"this_property": ["Our DFT code, r²SCAN single point with Bader charges (11 atoms, 288 k-points): 38 s on 4 vCPUs (Intel Xeon)."]}}